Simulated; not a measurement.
{"formula": "AgBi2CuO2Se2", "space_group": "P-4m2", "property": "Seebeck coefficient against doping and temperature", "of": {"carriers": "electrons"}, "method": {"name": "Boltzmann equation at a constant relaxation time, on HSE06's bands with spin–orbit coupling, as our own script fitted them to its levels and r²SCAN's", "program": "The DFT code and BoltzTraP2 26.3.1", "known_error": "In our tests on 16 doped crystals with gaps under 1 eV in r²SCAN, it missed 66 measured coefficients by 20 μV/K in the median, and nine in ten by under 70. Our checks add no k-points between the lines that a note describes, so a value can occasionally be off by several times what they show, above all where many bands cross near an edge, as in a supercell."}, "notes": ["Each mass is that of one parabolic band with as many electrons and the same conductivity or Seebeck coefficient. Those are of the electrons alone, and count the undoped crystal's own among them.", "The values without an axis are for grains of all orientations side by side.", "While one sign of carrier conducts, the coefficient depends on how the relaxation time changes with energy, and not on its length. The second set of values has scattering in proportion to the density of states, which in doped crystals missed measurements by more, nearly always falling short, and sometimes had the wrong sign.", "Doping only moves the Fermi level in the static crystal's bands, which is crude at 10²¹ per cm³. Phonon drag and polarons are left out, and whether the crystal can be so doped or so heated isn't calculated.", "The remaining notes are on the crystal's structure and ground state.", "r²SCAN binds monovalent Cu in oxides too weakly against divalent Cu and the metal, by about 0.1 eV for each Cu atom in our test against measurement. So it makes Cu₂O unstable against CuO and Cu, though the real one is stable.", "The ground state's two gaps alone don't show whether spin–orbit coupling has inverted the bands.", "r²SCAN puts Cu's and Ag's filled d levels too high, so such a compound's gap is typically 0.6 to 1.1 eV too narrow, and can close.", "With spin–orbit coupling a gap in r²SCAN is usually too narrow, unless the bands are inverted, so it needn't be nearer the real one than the gap without."], "caution": "Some of these results are doubtful; see the notes after them.", "structure": {"cell": {"a": 3.949, "c": 9.36}, "sites": [["Ag", "1a", 0, 0, 0], ["Bi", "2g", 0, 0.5, 0.367], ["Cu", "1b", 0.5, 0.5, 0], ["O", "1c", 0.5, 0.5, 0.5], ["O", "1d", 0, 0, 0.5], ["Se", "2g", 0, 0.5, 0.8104]], "relaxed_in": "r²SCAN", "starting_structure": "a calculated one from the Open Quantum Materials Database"}, "values": {"net_doping_per_cm3": [1e+18, 1e+19, 1e+20, 1e+21], "seebeck_coefficient_microvolt_per_K": {"300 K": [-312, -142, -62, null], "600 K": [-434, -248, -114, null], "900 K": [-412, -320, -161, null]}, "seebeck_coefficient_with_scattering_by_density_of_states_microvolt_per_K": {"300 K": [-254, -83, -32, null], "600 K": [-346, -159, -52, null], "900 K": [-389, -221, -80, null]}, "seebeck_coefficient_by_axis_microvolt_per_K": {"a": {"300 K": [-316, -147, -66, null], "600 K": [-442, -257, -118, null], "900 K": [-421, -327, -163, null]}, "c": {"300 K": [-297, -117, -2, null], "600 K": [-378, -186, -48, null], "900 K": [-332, -255, -135, null]}}, "conductivity_over_relaxation_time_1e18_per_ohm_m_s": {"300 K": [0.12, 1.1, 8.2, null], "600 K": [0.099, 0.95, 7.9, null], "900 K": [0.12, 0.86, 7.6, null]}, "conductivity_over_relaxation_time_by_axis_1e18_per_ohm_m_s": {"a": {"300 K": [0.14, 1.4, 11, null], "600 K": [0.13, 1.2, 11, null], "900 K": [0.16, 1.2, 11, null]}, "c": {"300 K": [0.062, 0.54, 1.5, null], "600 K": [0.041, 0.36, 1.4, null], "900 K": [0.037, 0.25, 1.4, null]}}, "undoped_seebeck_coefficient_microvolt_per_K": {"600 K": -320, "900 K": -248}, "undoped_seebeck_coefficient_with_scattering_by_density_of_states_microvolt_per_K": {"600 K": -671, "900 K": -443}, "undoped_seebeck_coefficient_by_axis_microvolt_per_K": {"a": {"600 K": -333, "900 K": -260}, "c": {"600 K": -246, "900 K": -145}}, "undoped_conductivity_over_relaxation_time_1e18_per_ohm_m_s": {"600 K": 0.0023, "900 K": 0.067}, "undoped_conductivity_over_relaxation_time_by_axis_1e18_per_ohm_m_s": {"a": {"600 K": 0.003, "900 K": 0.089}, "c": {"600 K": 0.00099, "900 K": 0.022}}, "undoped_carriers_of_each_sign_per_cm3": {"600 K": 1.8e+16, "900 K": 5.9e+17}, "fermi_level_above_the_conduction_band_bottom_eV": {"300 K": [-0.03, 0.06, 0.22, null], "600 K": [-0.12, 0.01, 0.2, null], "900 K": [-0.23, -0.06, 0.17, null]}, "conductivity_mass_in_electron_masses": {"300 K": [0.24, 0.26, 0.35, null], "600 K": [0.28, 0.3, 0.36, null], "900 K": [0.32, 0.33, 0.37, null]}, "seebeck_mass_in_electron_masses": {"300 K": [0.24, 0.26, 0.45, null], "600 K": [0.31, 0.34, 0.45, null], "900 K": [0.39, 0.4, 0.49, null]}, "highest_power_factor_over_relaxation_time_1e10_W_per_m_K2_s": {"300 K": 3.3, "600 K": 13, "900 K": 31}, "doping_at_that_power_factor_per_cm3": {"300 K": 7e+19, "600 K": 6e+20, "900 K": 6e+20}, "seebeck_coefficient_at_that_power_factor_microvolt_per_K": {"300 K": -74, "600 K": -60, "900 K": -88}, "with_a_coefficient_of_at_least_100_microvolt_per_K": {"highest_power_factor_over_relaxation_time_1e10_W_per_m_K2_s": {"300 K": 2.5, "600 K": 10, "900 K": 26}, "doping_at_that_power_factor_per_cm3": {"300 K": 3e+19, "600 K": 1e+20, "900 K": 4e+20}, "seebeck_coefficient_at_that_power_factor_microvolt_per_K": {"300 K": -100, "600 K": -101, "900 K": -100}}, "gap_of_these_bands_eV": 0.83}, "ground_state": {"method": "r²SCAN", "program": "dft", "energy_above_hull_meV_per_atom": 27, "magnetic_order": "none"}, "notes_on_the_results": {"notes": ["The bands are r²SCAN's, corrected by a fit to HSE06's own levels at 40 k-points. Near the edges the fit misses a point that is left out of it by about 4 meV, on average.", "The bands have a gap of 0.83 eV, against a gap of 0.39 eV in r²SCAN with spin–orbit coupling.", "Within 0.3 eV of their bottom, the conduction bands have minima at Z (one valley). Valleys with a barrier of under 15 meV between them count as one. Where two bands cross, the interpolation can make the crossing look like a valley.", "The sums count the calculated bands' states within 1.2 eV of the band edges, with BoltzTraP2's limit on the Fermi function's argument (fd._FD_XMAX) set to 60. For the second set, our script finds the mean squared velocity at each energy in bins of 0.005 meV, on up to eight randomly shifted k-meshes.", "BoltzTraP2 interpolated the bands from 1,170 k-points that symmetry leaves distinct, and misses further points near the edges by about 1 meV. The crystal's lattice planes lie up to 9.4 Å apart, so each k-point near a band edge was put on a line of 16 across the zone, at right angles to those planes. As a check, the sums were repeated with lines of half as many, and with a Fourier series that is smoother from one line to the next, each time with other random shifts. That changes the given tables of Seebeck coefficients and conductivities by 2% or less, with a coefficient's size taken as at least 86 μV/K and at most 500.", "The undoped crystal's own electrons and holes change the coefficient by 10 μV/K or more up to 10¹⁸ per cm³ at 900 K, and the second set's often at heavier doping and lower temperature too. Those values hang on the gap, and on giving electrons and holes the same relaxation time.", "The undoped values hang on the gap, and the coefficient above all on the assumption that electrons and holes have the same relaxation time. At 600 K they hold only for a perfect crystal, since a real one's defects can outnumber so few carriers. At 300 K so few carriers cross the gap that they aren't given.", "A null Seebeck coefficient at one doping is where the Fermi level would lie over 0.5 eV beyond the gap, which wasn't calculated.", "The highest power factor is sought among the dopings of 10¹⁷ to 10²¹ per cm³ that give the coefficient the carriers' own sign, and leave the Fermi level within 0.5 eV of the gap. At 600 and 900 K it is still rising at one of those limits. At 300, 600 and 900 K its coefficient is under 100 μV/K in size, so the carriers' own conduction of heat would leave a poor thermoelectric."]}, "run_times": {"this_property": ["r²SCAN+SOC single point with band energies, 6 runs (8 atoms, 128 k-points): from 19 s (bands at 71 k-points) to 47 s (bands at 75 k-points) on 16 vCPUs (Intel Xeon), summing to 2.8 min.", "r²SCAN+SOC single point with band energies, 3 runs (8 atoms, 128 k-points): from 29 s (bands at 3 k-points) to 36 s (bands at 6 k-points) on 4 vCPUs (Intel Xeon), summing to 97 s.", "Gaussian-process model of a hybrid's correction to the bands, 3 runs: 1 to 3 s each on 4 vCPUs (Intel Xeon), summing to 6 s.", "HSE06+SOC single point with band energies, 2 runs (8 atoms, 36 k-points, light settings): 77 s (bands at 12 k-points) and 3.1 min (bands at 18 k-points) on 16 vCPUs (Intel Xeon).", "r²SCAN+SOC single point with band energies, 7 runs (8 atoms, 128 k-points): from 41 s to 1.7 min (both of those: bands at 119 k-points) on 16 vCPUs (Intel Xeon), summing to 7.0 min.", "BoltzTraP2, band interpolation and Boltzmann transport, 3 runs (8 atoms, 12 bands): from 46 s to 72 s (both of those: 1,170 irreducible k-points) on 4 vCPUs (AMD EPYC), summing to 2.9 min.", "BoltzTraP2, band interpolation and search for valleys (8 atoms, 12 bands, 344 irreducible k-points): 22 s on 4 vCPUs (AMD EPYC).", "Together these used 4.1 vCPU-hours."]}}